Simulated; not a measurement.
{"formula": "CuInTeO6", "space_group": "P4_2nm", "property": "magnetic ground state among collinear orders", "method": {"name": "r²SCAN", "program": "dft", "known_error": "On insulators without a U in our tests, it told rightly whether a magnet has a net moment or is an antiferromagnet in 124 of 135, missed measured ordered moments by 0.4 μB on average, and gave an order to 9 of 22 that really have none. Its competing phases and elements may have used any of our builds. Put on one zero, their energies agreed within 0.13 meV per atom in nine of ten, but about one magnetic run in fifty ended in another state."}, "notes": ["The moments are spins alone, and a site's is that within a sphere whose radius is about 0.4 of its atom's shortest bond.", "A label such as O1 counts that element's sites, in the structure's order.", "The values with spin–orbit coupling rest on a further run, with no atom moved and the spins started along c. All the others leave it out."], "caution": "Some of these results are doubtful; see the notes after them.", "values": {"magnetic_order": "antiferromagnetic", "kind_of_order_is_decided_in_this_method": true, "net_moment_μB_per_formula_unit": 0.0, "site_moments_μB": {"Cu": [1.02, -1.02], "O1": [0.14, -0.14], "O2": [0.09, -0.09], "O3": [0.12, -0.12]}, "with_spin_orbit": {"sizes_of_spin_moments_μB": {"Cu": 1.02}}, "without_it_on_the_same_k_points": {"sizes_of_spin_moments_μB": {"Cu": 1.02}}, "list_of_orders": [{"order": "the ground state's order (spins opposed in half of the Cu–Cu pairs at 4.68 Å and half at 5.72 Å)", "energy_meV_per_magnetic_atom": -31}, {"order": "parallel spins", "energy_meV_per_magnetic_atom": 0}, {"order": "spins opposed in none of the Cu–Cu pairs at 4.68 Å and half at 5.72 Å", "energy_meV_per_magnetic_atom": 7.7}, {"order": "spins opposed in all of the Cu–Cu pairs at 4.68 Å and half at 5.72 Å", "energy_meV_per_magnetic_atom": 8.8}]}, "structure": {"cell": {"a": 4.68, "c": 9.326}, "sites": [["Cu", "2a", 0, 0, 0], ["In", "2a", 0, 0, 0.3312], ["Te", "2a", 0, 0, 0.6653], ["O", "4c", 0.1809, 0.1809, 0.8282], ["O", "4c", 0.1983, 0.1983, 0.5132], ["O", "4c", 0.2072, 0.2072, 0.1583]], "relaxed_in": "r²SCAN", "starting_structure": "a calculated one from the Alexandria database"}, "ground_state": {"method": "r²SCAN", "program": "dft", "energy_above_hull_meV_per_atom": 61}, "notes_on_the_results": {"notes": ["By their coarse meshes of k-points, the list's energies can be several meV off.", "Spins are opposed in half of the Cu–Cu pairs at 4.68 Å and in half at 5.72 Å. The spins form (100) layers 2.3 Å apart, two up and two down.", "This is the lowest state found from eight collinear starts. The list's distances and energies, per Cu, are from rougher runs with fewer k-points, on the structure relaxed from parallel spins. With the full k-points, and relaxed only where that promised a gain, this state lies 31 meV per Cu below parallel spins. Relaxing this order promised next to no gain, so its structure is the one to which the parallel start relaxed. The list leaves out further states, from +16.5 up. In the list, the state at 0 is a metal.", "Without a U, the gap in r²SCAN of a compound with moments on an open d shell can be several times too narrow."]}}